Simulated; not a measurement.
{"formula": "LaCu2Al2", "space_group": "I4/mmm", "property": "electric field gradients and quadrupole couplings", "method": {"name": "r²SCAN", "program": "dft", "known_error": "In our tests on 74 crystals, 83 quadrupole couplings of various elements lay typically 10% from the measured ones, and within 25% four times in five, though small ones can be far off."}, "notes": ["The gradients are for atoms at rest. Vzz is the tensor's principal value of largest size. A coupling is the size of eQVzz/h, for the isotope's tabulated quadrupole moment Q (Stone, IAEA, INDC(NDS)-0833, 2021)."], "caution": "Some of these results are doubtful; see the notes after them.", "structure": {"cell": {"a": 4.142, "c": 10.865}, "sites": [["La", "2a", 0, 0, 0], ["Cu", "4e", 0, 0, 0.3819], ["Al", "4d", 0, 0.5, 0.25]], "relaxed_in": "r²SCAN", "starting_structure": "a calculated one from the Alexandria database"}, "values": {"sites": {"La": {"Vzz_1e21_V_per_m2": 6.46, "asymmetry": 0.0, "isotope": "139La", "quadrupole_coupling_size_MHz": 32.2, "highest_NQR_line_MHz": 6.9}, "Cu": {"Vzz_1e21_V_per_m2": -0.68, "asymmetry": 0.0, "Vzz_axis": "along c (towards a neighbouring Cu)", "isotope": "63Cu", "quadrupole_coupling_size_MHz": 3.64, "highest_NQR_line_MHz": 1.82}, "Al": {"Vzz_1e21_V_per_m2": -1.26, "asymmetry": 0.0, "isotope": "27Al", "quadrupole_coupling_size_MHz": 4.47, "highest_NQR_line_MHz": 1.34}}}, "ground_state": {"method": "r²SCAN", "program": "dft", "energy_above_hull_meV_per_atom": 19, "magnetic_order": "none"}, "notes_on_the_results": {"notes": ["By Löwdin's projections, Cu's d orbitals hold 9.69 electrons, and dxy + dx²−y² − (dxz + dyz)/2 − dz² is −0.03, with z along the axis of Vzz. These counts move charge from anions to cations, so they compare only between sites with like neighbours, and to about 0.03 electron. A positive imbalance makes Vzz more positive, but uneven p orbitals, which aren't counted, often outweigh it.", "At La and Al, a coarser mesh of k-points may change the gradient by up to a quarter, or by 0.04 × 10²¹ V/m² where it is small."]}, "run_times": {"this_property": ["r²SCAN single point with electric field gradients, 2 runs (5 atoms): 14 s (2,025 k-points) and 26 s (4,608 k-points) on 4 vCPUs (AMD EPYC).", "r²SCAN single point (5 atoms, 972 k-points): 8 s on 4 vCPUs (AMD EPYC).", "Together these used 3.2 vCPU-minutes."]}}